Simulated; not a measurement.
{"material": "Fm-3m PrH₂(111) on R-3m PtCoO₂(01-12)", "family": "joints between two conductors", "design": {"substrate": "PtCoO2", "film": "PrH2", "fit": 1}, "method": "Our DFT code. r²SCAN+rVV10 with PAW at 480 eV and a dipole correction, on two stoichiometric slabs that meet at one interface, in vacuum. Each slab is about 12 Å thick. The learned potential PET-MAD, with D3, thins the strained film, relaxes each slab's far face, and searches the placings of a few stored endings. It moves a magnetic metal, and some other magnets, only as a whole, and those thin as a usual metal does. For up to three pairs of endings, DFT then relaxes up to 6 Å on each side of the interface, with the rest of the film rigid, and the same atoms of each slab alone. The values are those of the pair with the highest work of separation less the cost of its two cuts, which is the potential's less what the bare slabs gain in DFT. The crystals were relaxed once beforehand in VASP's r²SCAN+rVV10, and PET-MAD ranked their faces.", "check_against_measurements": {"summary": "The works were compared with published values for 30 pairs. The 6 pairs of solid elements, whose values rest on estimated surface energies, were 0.27 J/m² off (root mean square), but the 24 of a metal on a carbide, nitride or boride, mostly measured as liquid drops and then raised by 28% (the median by which the solid metals' calculated surface energies exceed their liquids' measured surface tensions), were 1.3 J/m² too high on average, and their differences hardly beat predicting none (1.15 against 1.26 J/m²). The work functions of 41 faces, nearly all of elements, were 0.31 eV off, and 0.11 eV too low on average. Works between other compounds, and the distance, are unchecked. About a fifth of the library was added after this comparison: most of its magnets, ordered alloys and semimetals, every crystal of over 24 atoms, and those with Pr, Nd or a noble gas.", "properties": {"work of separation": {"bar": "missed, with an error in a change of 1.18 J/m², against a bar of 0.45 and 1.44 for predicting no change", "least_change_taken_as_resolved": "1.45 J/m²"}, "contact potential": {"bar": "missed, with an error in a change of 0.41 eV, against a bar of 0.30 and 0.82 for predicting no change", "least_change_taken_as_resolved": "0.45 eV"}}}, "no_result": "In the learned potential PET-MAD the two crystals' atoms mix at once, so the search found no abrupt interface."}